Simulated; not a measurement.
{"material": "amorphous Ta₀.₉Zr₀.₁O₁.₄₉N₀.₆₄ on GaN", "family": "amorphous insulators on GaN and silicon carbide", "design": {"channel": "GaN", "host": "Ta", "guest": "Zr", "share": 0.1, "nitrogen": 0.3}, "what": "one periodic stack of amorphous Ta₀.₉Zr₀.₁O₁.₄₉N₀.₆₄ and GaN(0001), with two interfaces", "formula": "Ga120Ta29Zr3H18N143O53", "method": "Quenched from the melt with the learned potential PET-MAD, and partly relaxed in r²SCAN with the channel's inner planes held. The barriers use this stack's line-up, HSE06 edges for the channel, and dielectric-dependent PBE0 edges for the vibrating glass. The channel is two mirrored halves, whose backs are capped with hydrogen and face each other across a gap.", "check_against_measurements": {"summary": "Barriers for holes were compared with 18 photoemission values from three groups, mostly of simple oxides on GaN. A change of insulator within one group's values was 0.63 eV off, against 1.03 eV for predicting no change, but among the metal oxides alone it was hardly better than predicting no change. Barriers for electrons failed the same check (1.6 eV off, no better than no change), and oxynitrides, the interface's own dipole and the other properties are unchecked.", "properties": {"barrier for holes": {"bar": "missed, with an error in a change of 0.63 eV, where 0.5 was allowed and predicting no change gives 1.03", "least_change_taken_as_resolved": "0.65 eV"}}, "failed": {"barrier for electrons": "an error in a change of 1.63 eV, against a bar of 0.50 and 1.60 for predicting no change"}}, "known_limit": "Against 12 measured cases on GaN and SiC, ten of this method's conduction edges were within about 0.8 eV, as often high as low. MgO's was about 3 eV too low, and that of an oxide of Al and Ti 1.5 eV too high. So a change in the barrier for electrons between insulators was no better than predicting none.", "caveats": ["By our own rule, a cell is partly crystallised if its cations' strongest Bragg peak is over half a perfect crystal's. Glassy ones have 0.15 to 0.4 of it, and some lie between.", "The hybrid's gaps of these glasses can miss those of real films by about 2 eV either way. Silica's is 9.9 eV against a measured 8.9 (Afanas'ev and Stesmans, 2000), and MgO's barriers on GaN are 2.3 eV for holes and 0.1 for electrons, against a measured 1.2 and 2.8 (Supardan and colleagues, 2019)."], "against_photoemission": "This very pair wasn't compared. In the check's Ta₂O₅ on GaN, the insulator's conduction edge over the channel's valence edge is 0.78 eV above one group's measured value, and the barrier for holes is 0.44 eV above one group's measured value. Nitrogen moves the valence edge, and this design may miss by another amount.", "quench_ps": 13.8, "partly_crystallised": false, "strongest_bragg_peak_of_the_cations": 0.34, "barriers_ev": {"electrons": 0.986, "holes": -0.309}, "r2scan_gap_at_one_k_point_ev": 1.725, "largest_force_left_ev_angstrom": 0.327, "structure_from_learned_potential": {"lattice_angstrom": [[9.567, 5.524, 0.0], [-9.567, 5.524, 0.0], [0.0, 0.0, 47.198]], "sites_fractional": [["Ga", 0.002, 0.5023, 0.5922], ["Ga", 0.1664, 0.8337, 0.5946], ["Ga", 0.0005, 0.001, 0.5934], ["Ga", 0.166, 0.3343, 0.5943], ["Ga", 0.3359, 0.6699, 0.5931], ["Ga", 0.3314, 0.1695, 0.5937], ["Ga", 0.5003, 0.502, 0.5874], ["Ga", 0.6677, 0.841, 0.5945], ["Ga", 0.4994, 0.0039, 0.5959], ["Ga", 0.6715, 0.3397, 0.5937], ["Ga", 0.8358, 0.6682, 0.5975], ["Ga", 0.8356, 0.171, 0.5951], ["N", 0.1708, 0.6696, 0.5799], ["N", 0.3327, 0.0021, 0.5813], ["N", 0.1665, 0.169, 0.5802], ["N", 0.3319, 0.4992, 0.5799], ["N", 0.5018, 0.8402, 0.5811], ["N", 0.5013, 0.3354, 0.5799], ["N", 0.6683, 0.6715, 0.5824], ["N", 0.8353, 0.0049, 0.5804], ["N", 0.6684, 0.1692, 0.5818], ["N", 0.834, 0.5035, 0.5801], ["N", 0.9994, 0.8343, 0.581], ["N", 0.0007, 0.3331, 0.5802], ["Ga", 0.1672, 0.6674, 0.539], ["Ga", 0.3331, 0.9995, 0.5398], ["Ga", 0.1665, 0.1668, 0.5391], ["Ga", 0.3313, 0.4994, 0.5383], ["Ga", 0.5006, 0.8351, 0.5396], ["Ga", 0.5001, 0.3319, 0.5384], ["Ga", 0.6697, 0.6694, 0.5394], ["Ga", 0.8342, 0.0015, 0.5394], ["Ga", 0.6671, 0.1665, 0.5399], ["Ga", 0.8333, 0.5008, 0.5393], ["Ga", 0.0, 0.8332, 0.5398], ["Ga", 0.9996, 0.3326, 0.5392], ["N", 0.0, 0.5, 0.5259], ["N", 0.1667, 0.8333, 0.5259], ["N", 0.0, 0.0, 0.5259], ["N", 0.1667, 0.3333, 0.5259], ["N", 0.3333, 0.6667, 0.5259], ["N", 0.3333, 0.1667, 0.5259], ["N", 0.5, 0.5, 0.5259], ["N", 0.6667, 0.8333, 0.5259], ["N", 0.5, 0.0, 0.5259], ["N", 0.6667, 0.3333, 0.5259], ["N", 0.8333, 0.6667, 0.5259], ["N", 0.8333, 0.1667, 0.5259], ["Ga", 0.0, 0.5, 0.4844], ["Ga", 0.1667, 0.8333, 0.4844], ["Ga", 0.0, 0.0, 0.4844], ["Ga", 0.1667, 0.3333, 0.4844], ["Ga", 0.3333, 0.6667, 0.4844], ["Ga", 0.3333, 0.1667, 0.4844], ["Ga", 0.5, 0.5, 0.4844], ["Ga", 0.6667, 0.8333, 0.4844], ["Ga", 0.5, 0.0, 0.4844], ["Ga", 0.6667, 0.3333, 0.4844], ["Ga", 0.8333, 0.6667, 0.4844], ["Ga", 0.8333, 0.1667, 0.4844], ["N", 0.1667, 0.6667, 0.4708], ["N", 0.3333, 1.0, 0.4708], ["N", 0.1667, 0.1667, 0.4708], ["N", 0.3333, 0.5, 0.4708], ["N", 0.5, 0.8333, 0.4708], ["N", 0.5, 0.3333, 0.4708], ["N", 0.6667, 0.6667, 0.4708], ["N", 0.8333, 1.0, 0.4708], ["N", 0.6667, 0.1667, 0.4708], ["N", 0.8333, 0.5, 0.4708], ["N", 0.0, 0.8333, 0.4708], ["N", 1.0, 0.3333, 0.4708], ["Ga", 0.1667, 0.6667, 0.4294], ["Ga", 0.3333, 1.0, 0.4294], ["Ga", 0.1667, 0.1667, 0.4294], ["Ga", 0.3333, 0.5, 0.4294], ["Ga", 0.5, 0.8333, 0.4294], ["Ga", 0.5, 0.3333, 0.4294], ["Ga", 0.6667, 0.6667, 0.4294], ["Ga", 0.8333, 1.0, 0.4294], ["Ga", 0.6667, 0.1667, 0.4294], ["Ga", 0.8333, 0.5, 0.4294], ["Ga", 0.0, 0.8333, 0.4294], ["Ga", 1.0, 0.3333, 0.4294], ["N", 0.0, 0.5, 0.4158], ["N", 0.1667, 0.8333, 0.4158], ["N", 0.0, 0.0, 0.4158], ["N", 0.1667, 0.3333, 0.4158], ["N", 0.3333, 0.6667, 0.4158], ["N", 0.3333, 0.1667, 0.4158], ["N", 0.5, 0.5, 0.4158], ["N", 0.6667, 0.8333, 0.4158], ["N", 0.5, 0.0, 0.4158], ["N", 0.6667, 0.3333, 0.4158], ["N", 0.8333, 0.6667, 0.4158], ["N", 0.8333, 0.1667, 0.4158], ["Ga", 0.0, 0.5, 0.3744], ["Ga", 0.1667, 0.8333, 0.3744], ["Ga", 0.0, 0.0, 0.3744], ["Ga", 0.1667, 0.3333, 0.3744], ["Ga", 0.3333, 0.6667, 0.3744], ["Ga", 0.3333, 0.1667, 0.3744], ["Ga", 0.5, 0.5, 0.3744], ["Ga", 0.6667, 0.8333, 0.3744], ["Ga", 0.5, 0.0, 0.3744], ["Ga", 0.6667, 0.3333, 0.3744], ["Ga", 0.8333, 0.6667, 0.3744], ["Ga", 0.8333, 0.1667, 0.3744], ["N", 0.1667, 0.6667, 0.3608], ["N", 0.3333, 1.0, 0.3608], ["N", 0.1667, 0.1667, 0.3608], ["N", 0.3333, 0.5, 0.3608], ["N", 0.5, 0.8333, 0.3608], ["N", 0.5, 0.3333, 0.3608], ["N", 0.6667, 0.6667, 0.3608], ["N", 0.8333, 1.0, 0.3608], ["N", 0.6667, 0.1667, 0.3608], ["N", 0.8333, 0.5, 0.3608], ["N", 0.0, 0.8333, 0.3608], ["N", 1.0, 0.3333, 0.3608], ["H", 0.3333, 1.0, 0.3392], ["H", 0.1667, 0.1667, 0.3392], ["H", 0.3333, 0.5, 0.3392], ["H", 0.5, 0.8333, 0.3392], ["H", 0.6667, 0.6667, 0.3392], ["H", 0.6667, 0.1667, 0.3392], ["H", 0.8333, 0.5, 0.3392], ["H", 0.0, 0.8333, 0.3392], ["H", 1.0, 0.3333, 0.3392], ["Ga", 0.0049, 0.5075, 0.9987], ["Ga", 0.167, 0.8347, 0.0007], ["Ga", 0.9986, 0.0012, 0.0005], ["Ga", 0.1664, 0.3376, 0.0008], ["Ga", 0.3415, 0.6675, 0.9988], ["Ga", 0.3298, 0.1674, 0.9988], ["Ga", 0.502, 0.5023, 0.0015], ["Ga", 0.669, 0.8426, 1.0], ["Ga", 0.5015, 0.0017, 0.0006], ["Ga", 0.6683, 0.3362, 0.0071], ["Ga", 0.8365, 0.6739, 0.9988], ["Ga", 0.8387, 0.1754, 0.9992], ["N", 0.1739, 0.6692, 0.0129], ["N", 0.3349, 0.0038, 0.0125], ["N", 0.1655, 0.1688, 0.0135], ["N", 0.3346, 0.5, 0.0144], ["N", 0.5011, 0.836, 0.014], ["N", 0.4987, 0.3317, 0.0138], ["N", 0.6701, 0.6737, 0.0129], ["N", 0.835, 0.0079, 0.014], ["N", 0.6692, 0.1698, 0.0143], ["N", 0.8355, 0.5058, 0.013], ["N", 0.0009, 0.8358, 0.0144], ["N", 0.0012, 0.3406, 0.014], ["Ga", 0.1684, 0.6668, 0.0544], ["Ga", 0.3334, 0.0006, 0.0545], ["Ga", 0.1661, 0.1667, 0.0548], ["Ga", 0.3329, 0.5003, 0.0552], ["Ga", 0.4999, 0.8328, 0.055], ["Ga", 0.4979, 0.3326, 0.0558], ["Ga", 0.6679, 0.6684, 0.0546], ["Ga", 0.8337, 0.001, 0.055], ["Ga", 0.6674, 0.1654, 0.0558], ["Ga", 0.8359, 0.5029, 0.0554], ["Ga", 0.0001, 0.8339, 0.0552], ["Ga", 0.0, 0.3341, 0.0549], ["N", 0.0, 0.5, 0.0686], ["N", 0.1667, 0.8333, 0.0686], ["N", 0.0, 0.0, 0.0686], ["N", 0.1667, 0.3333, 0.0686], ["N", 0.3333, 0.6667, 0.0686], ["N", 0.3333, 0.1667, 0.0686], ["N", 0.5, 0.5, 0.0686], ["N", 0.6667, 0.8333, 0.0686], ["N", 0.5, 0.0, 0.0686], ["N", 0.6667, 0.3333, 0.0686], ["N", 0.8333, 0.6667, 0.0686], ["N", 0.8333, 0.1667, 0.0686], ["Ga", 0.0, 0.5, 0.1101], ["Ga", 0.1667, 0.8333, 0.1101], ["Ga", 0.0, 0.0, 0.1101], ["Ga", 0.1667, 0.3333, 0.1101], ["Ga", 0.3333, 0.6667, 0.1101], ["Ga", 0.3333, 0.1667, 0.1101], ["Ga", 0.5, 0.5, 0.1101], ["Ga", 0.6667, 0.8333, 0.1101], ["Ga", 0.5, 0.0, 0.1101], ["Ga", 0.6667, 0.3333, 0.1101], ["Ga", 0.8333, 0.6667, 0.1101], ["Ga", 0.8333, 0.1667, 0.1101], ["N", 0.1667, 0.6667, 0.1236], ["N", 0.3333, 1.0, 0.1236], ["N", 0.1667, 0.1667, 0.1236], ["N", 0.3333, 0.5, 0.1236], ["N", 0.5, 0.8333, 0.1236], ["N", 0.5, 0.3333, 0.1236], ["N", 0.6667, 0.6667, 0.1236], ["N", 0.8333, 1.0, 0.1236], ["N", 0.6667, 0.1667, 0.1236], ["N", 0.8333, 0.5, 0.1236], ["N", 0.0, 0.8333, 0.1236], ["N", 1.0, 0.3333, 0.1236], ["Ga", 0.1667, 0.6667, 0.1651], ["Ga", 0.3333, 1.0, 0.1651], ["Ga", 0.1667, 0.1667, 0.1651], ["Ga", 0.3333, 0.5, 0.1651], ["Ga", 0.5, 0.8333, 0.1651], ["Ga", 0.5, 0.3333, 0.1651], ["Ga", 0.6667, 0.6667, 0.1651], ["Ga", 0.8333, 1.0, 0.1651], ["Ga", 0.6667, 0.1667, 0.1651], ["Ga", 0.8333, 0.5, 0.1651], ["Ga", 0.0, 0.8333, 0.1651], ["Ga", 1.0, 0.3333, 0.1651], ["N", 0.0, 0.5, 0.1786], ["N", 0.1667, 0.8333, 0.1786], ["N", 0.0, 0.0, 0.1786], ["N", 0.1667, 0.3333, 0.1786], ["N", 0.3333, 0.6667, 0.1786], ["N", 0.3333, 0.1667, 0.1786], ["N", 0.5, 0.5, 0.1786], ["N", 0.6667, 0.8333, 0.1786], ["N", 0.5, 0.0, 0.1786], ["N", 0.6667, 0.3333, 0.1786], ["N", 0.8333, 0.6667, 0.1786], ["N", 0.8333, 0.1667, 0.1786], ["Ga", 0.0, 0.5, 0.2201], ["Ga", 0.1667, 0.8333, 0.2201], ["Ga", 0.0, 0.0, 0.2201], ["Ga", 0.1667, 0.3333, 0.2201], ["Ga", 0.3333, 0.6667, 0.2201], ["Ga", 0.3333, 0.1667, 0.2201], ["Ga", 0.5, 0.5, 0.2201], ["Ga", 0.6667, 0.8333, 0.2201], ["Ga", 0.5, 0.0, 0.2201], ["Ga", 0.6667, 0.3333, 0.2201], ["Ga", 0.8333, 0.6667, 0.2201], ["Ga", 0.8333, 0.1667, 0.2201], ["N", 0.1667, 0.6667, 0.2337], ["N", 0.3333, 1.0, 0.2337], ["N", 0.1667, 0.1667, 0.2337], ["N", 0.3333, 0.5, 0.2337], ["N", 0.5, 0.8333, 0.2337], ["N", 0.5, 0.3333, 0.2337], ["N", 0.6667, 0.6667, 0.2337], ["N", 0.8333, 1.0, 0.2337], ["N", 0.6667, 0.1667, 0.2337], ["N", 0.8333, 0.5, 0.2337], ["N", 0.0, 0.8333, 0.2337], ["N", 1.0, 0.3333, 0.2337], ["H", 0.3333, 1.0, 0.2553], ["H", 0.1667, 0.1667, 0.2553], ["H", 0.3333, 0.5, 0.2553], ["H", 0.5, 0.8333, 0.2553], ["H", 0.6667, 0.6667, 0.2553], ["H", 0.6667, 0.1667, 0.2553], ["H", 0.8333, 0.5, 0.2553], ["H", 0.0, 0.8333, 0.2553], ["H", 1.0, 0.3333, 0.2553], ["O", 0.4292, 0.4502, 0.667], ["O", 0.6514, 0.3058, 0.8034], ["Ta", 0.0031, 0.6535, 0.6519], ["O", 0.1935, 0.7567, 0.9149], ["Zr", 0.4942, 0.1089, 0.7335], ["N", 0.8561, 0.7271, 0.8266], ["O", 0.3034, 0.1727, 0.9601], ["O", 0.8541, 0.184, 0.6367], ["N", 0.0958, 0.715, 0.8048], ["O", 0.7566, 0.8411, 0.7418], ["O", 0.8978, 0.2713, 0.9042], ["Ta", 0.6526, 0.7373, 0.7076], ["O", 0.6019, 0.0676, 0.9079], ["N", 0.8971, 0.4658, 0.7762], ["Ta", 0.8353, 0.883, 0.8193], ["O", 0.1328, 0.649, 0.7447], ["N", 0.0079, 0.0262, 0.6343], ["O", 0.5256, 0.6232, 0.7414], ["O", 0.584, 0.498, 0.7896], ["Ta", 0.5098, 0.0457, 0.8725], ["O", 0.8538, 0.6874, 0.9595], ["N", 0.3334, 0.188, 0.6339], ["Ta", 0.0883, 0.2156, 0.724], ["O", 0.3266, 0.9427, 0.7117], ["O", 0.9657, 0.9906, 0.792], ["O", 0.1646, 0.3307, 0.6342], ["Ta", 0.0811, 0.5503, 0.7075], ["O", 0.4187, 0.673, 0.9041], ["N", 0.6678, 0.8154, 0.7958], ["Ta", 0.9674, 0.4379, 0.8767], ["O", 0.0604, 0.3891, 0.7328], ["Ta", 0.2146, 0.0399, 0.8493], ["Ta", 0.7854, 0.2723, 0.8237], ["Ta", 0.1644, 0.1645, 0.6558], ["O", 0.8262, 0.9678, 0.8535], ["N", 0.9973, 0.5142, 0.9583], ["Ta", 0.652, 0.6667, 0.7709], ["N", 0.8248, 0.1822, 0.7909], ["Ta", 0.4795, 0.5959, 0.9355], ["O", 0.2252, 0.0596, 0.81], ["Ta", 0.0116, 0.6879, 0.9361], ["N", 0.152, 0.3419, 0.9601], ["Ta", 0.1727, 0.0663, 0.7704], ["O", 0.0923, 0.1669, 0.9115], ["O", 0.8031, 0.8936, 0.6866], ["Ta", 0.8519, 0.0145, 0.6553], ["O", 0.091, 0.8643, 0.7528], ["O", 0.283, 0.3072, 0.7097], ["O", 0.114, 0.8487, 0.8588], ["Zr", 0.9461, 0.1264, 0.8787], ["Ta", 0.4925, 0.1872, 0.6505], ["Ta", 0.2709, 0.6896, 0.8902], ["N", 0.0541, 0.7175, 0.6941], ["O", 0.643, 0.331, 0.6325], ["Ta", 0.0149, 0.6724, 0.7693], ["N", 0.5021, 0.7346, 0.6889], ["N", 0.705, 0.2707, 0.7448], ["O", 0.3728, 0.4159, 0.9163], ["Zr", 0.7318, 0.9882, 0.765], ["O", 0.6522, 0.5726, 0.6984], ["O", 0.1365, 0.8084, 0.9631], ["Ta", 0.0075, 0.3626, 0.6581], ["O", 0.7061, 0.8933, 0.6321], ["O", 0.3865, 0.662, 0.6295], ["N", 0.8401, 0.199, 0.9587], ["O", 0.3936, 0.8501, 0.8677], ["O", 0.4948, 0.0331, 0.635], ["Ta", 0.9896, 0.6769, 0.8376], ["O", 0.1713, 0.0263, 0.6794], ["N", 0.0092, 0.4928, 0.6314], ["O", 0.5422, 0.0116, 0.9629], ["O", 0.1092, 0.1203, 0.859], ["Ta", 0.0099, 0.3687, 0.9391], ["O", 0.1554, 0.7994, 0.6328], ["O", 0.1363, 0.4838, 0.9064], ["O", 0.8142, 0.9874, 0.9135], ["Ta", 0.8463, 0.8536, 0.9349], ["O", 0.1634, 0.2319, 0.7623], ["Ta", 0.2364, 0.2621, 0.9364], ["O", 0.889, 0.1335, 0.7381], ["O", 0.5693, 0.9844, 0.7492], ["O", 0.3972, 0.662, 0.9619], ["N", 0.3882, 0.1182, 0.8681], ["O", 0.5092, 0.4901, 0.9637], ["Ta", 0.1471, 0.9048, 0.7104], ["O", 0.6917, 0.8806, 0.9608], ["O", 0.9484, 0.2775, 0.8523], ["N", 0.6523, 0.1282, 0.8455], ["Ta", 0.4823, 0.3847, 0.704], ["O", 0.0787, 0.0388, 0.7269], ["N", 0.3494, 0.1135, 0.7576], ["Ta", 0.692, 0.0399, 0.9403], ["O", 0.134, 0.5999, 0.8602], ["O", 0.9673, 0.816, 0.914], ["Ta", 0.3792, 0.5899, 0.6651], ["N", 0.8562, 0.6588, 0.6361], ["O", 0.9713, 0.9768, 0.9622], ["Ta", 0.8815, 0.3018, 0.7573], ["O", 0.9269, 0.5414, 0.9043], ["N", 0.1918, 0.5223, 0.68], ["O", 0.6656, 0.6956, 0.9237], ["N", 0.5008, 0.2294, 0.6912], ["O", 0.8097, 0.6323, 0.7615], ["N", 0.0228, 0.1886, 0.6805], ["Ta", 0.6918, 0.4131, 0.7705], ["N", 0.8708, 0.4651, 0.8448], ["O", 0.5489, 0.3812, 0.7403], ["N", 0.9222, 0.422, 0.6863]]}, "structure_after_r2scan": {"lattice_angstrom": [[9.567, 5.524, 0.0], [-9.567, 5.524, 0.0], [0.0, 0.0, 47.198]], "sites_fractional": [["Ga", 0.002, 0.501, 0.5929], ["Ga", 0.167, 0.8326, 0.5951], ["Ga", 0.0054, 0.0037, 0.5955], ["Ga", 0.1663, 0.3336, 0.5959], ["Ga", 0.336, 0.6679, 0.5932], ["Ga", 0.3299, 0.1673, 0.5945], ["Ga", 0.5012, 0.5015, 0.5878], ["Ga", 0.6709, 0.8419, 0.595], ["Ga", 0.4999, 0.0025, 0.5961], ["Ga", 0.6706, 0.3377, 0.5942], ["Ga", 0.838, 0.6686, 0.5982], ["Ga", 0.8363, 0.1681, 0.5954], ["N", 0.1708, 0.6683, 0.5801], ["N", 0.3332, 0.001, 0.5814], ["N", 0.1681, 0.171, 0.5806], ["N", 0.332, 0.4975, 0.5801], ["N", 0.5026, 0.8383, 0.5815], ["N", 0.5008, 0.3338, 0.5803], ["N", 0.6699, 0.6713, 0.5825], ["N", 0.839, 0.0047, 0.5805], ["N", 0.6692, 0.1681, 0.5819], ["N", 0.8339, 0.5024, 0.5805], ["N", 0.0014, 0.8355, 0.5816], ["N", 0.0019, 0.3327, 0.5807], ["Ga", 0.167, 0.6673, 0.5393], ["Ga", 0.3331, 0.9994, 0.54], ["Ga", 0.1663, 0.1671, 0.5397], ["Ga", 0.331, 0.4988, 0.5387], ["Ga", 0.5008, 0.835, 0.5399], ["Ga", 0.4999, 0.3316, 0.5388], ["Ga", 0.6699, 0.6696, 0.5397], ["Ga", 0.8352, 0.0016, 0.5397], ["Ga", 0.6673, 0.1664, 0.5402], ["Ga", 0.8333, 0.5007, 0.5397], ["Ga", 0.0002, 0.8339, 0.5404], ["Ga", 0.0, 0.3326, 0.5397], ["N", 0.0, 0.5, 0.5259], ["N", 0.1667, 0.8333, 0.5259], ["N", 0.0, 0.0, 0.5259], ["N", 0.1667, 0.3333, 0.5259], ["N", 0.3333, 0.6667, 0.5259], ["N", 0.3333, 0.1667, 0.5259], ["N", 0.5, 0.5, 0.5259], ["N", 0.6667, 0.8333, 0.5259], ["N", 0.5, 0.0, 0.5259], ["N", 0.6667, 0.3333, 0.5259], ["N", 0.8333, 0.6667, 0.5259], ["N", 0.8333, 0.1667, 0.5259], ["Ga", 0.0, 0.5, 0.4844], ["Ga", 0.1667, 0.8333, 0.4844], ["Ga", 0.0, 0.0, 0.4844], ["Ga", 0.1667, 0.3333, 0.4844], ["Ga", 0.3333, 0.6667, 0.4844], ["Ga", 0.3333, 0.1667, 0.4844], ["Ga", 0.5, 0.5, 0.4844], ["Ga", 0.6667, 0.8333, 0.4844], ["Ga", 0.5, 0.0, 0.4844], ["Ga", 0.6667, 0.3333, 0.4844], ["Ga", 0.8333, 0.6667, 0.4844], ["Ga", 0.8333, 0.1667, 0.4844], ["N", 0.1667, 0.6667, 0.4708], ["N", 0.3333, 1.0, 0.4708], ["N", 0.1667, 0.1667, 0.4708], ["N", 0.3333, 0.5, 0.4708], ["N", 0.5, 0.8333, 0.4708], ["N", 0.5, 0.3333, 0.4708], ["N", 0.6667, 0.6667, 0.4708], ["N", 0.8333, 1.0, 0.4708], ["N", 0.6667, 0.1667, 0.4708], ["N", 0.8333, 0.5, 0.4708], ["N", 0.0, 0.8333, 0.4708], ["N", 1.0, 0.3333, 0.4708], ["Ga", 0.1667, 0.6667, 0.4294], ["Ga", 0.3333, 1.0, 0.4294], ["Ga", 0.1667, 0.1667, 0.4294], ["Ga", 0.3333, 0.5, 0.4294], ["Ga", 0.5, 0.8333, 0.4294], ["Ga", 0.5, 0.3333, 0.4294], ["Ga", 0.6667, 0.6667, 0.4294], ["Ga", 0.8333, 1.0, 0.4294], ["Ga", 0.6667, 0.1667, 0.4294], ["Ga", 0.8333, 0.5, 0.4294], ["Ga", 0.0, 0.8333, 0.4294], ["Ga", 1.0, 0.3333, 0.4294], ["N", 0.0, 0.5, 0.4158], ["N", 0.1667, 0.8333, 0.4158], ["N", 0.0, 0.0, 0.4158], ["N", 0.1667, 0.3333, 0.4158], ["N", 0.3333, 0.6667, 0.4158], ["N", 0.3333, 0.1667, 0.4158], ["N", 0.5, 0.5, 0.4158], ["N", 0.6667, 0.8333, 0.4158], ["N", 0.5, 0.0, 0.4158], ["N", 0.6667, 0.3333, 0.4158], ["N", 0.8333, 0.6667, 0.4158], ["N", 0.8333, 0.1667, 0.4158], ["Ga", 0.0, 0.5, 0.3744], ["Ga", 0.1667, 0.8333, 0.3744], ["Ga", 0.0, 0.0, 0.3744], ["Ga", 0.1667, 0.3333, 0.3744], ["Ga", 0.3333, 0.6667, 0.3744], ["Ga", 0.3333, 0.1667, 0.3744], ["Ga", 0.5, 0.5, 0.3744], ["Ga", 0.6667, 0.8333, 0.3744], ["Ga", 0.5, 0.0, 0.3744], ["Ga", 0.6667, 0.3333, 0.3744], ["Ga", 0.8333, 0.6667, 0.3744], ["Ga", 0.8333, 0.1667, 0.3744], ["N", 0.1667, 0.6667, 0.3608], ["N", 0.3333, 1.0, 0.3608], ["N", 0.1667, 0.1667, 0.3608], ["N", 0.3333, 0.5, 0.3608], ["N", 0.5, 0.8333, 0.3608], ["N", 0.5, 0.3333, 0.3608], ["N", 0.6667, 0.6667, 0.3608], ["N", 0.8333, 1.0, 0.3608], ["N", 0.6667, 0.1667, 0.3608], ["N", 0.8333, 0.5, 0.3608], ["N", 0.0, 0.8333, 0.3608], ["N", 1.0, 0.3333, 0.3608], ["H", 0.3333, 1.0, 0.3392], ["H", 0.1667, 0.1667, 0.3392], ["H", 0.3333, 0.5, 0.3392], ["H", 0.5, 0.8333, 0.3392], ["H", 0.6667, 0.6667, 0.3392], ["H", 0.6667, 0.1667, 0.3392], ["H", 0.8333, 0.5, 0.3392], ["H", 0.0, 0.8333, 0.3392], ["H", 1.0, 0.3333, 0.3392], ["Ga", 0.0024, 0.5013, 0.9988], ["Ga", 0.1633, 0.8289, 0.9997], ["Ga", 0.9953, 0.9956, 0.9999], ["Ga", 0.1631, 0.3322, 0.9997], ["Ga", 0.3387, 0.6629, 0.9986], ["Ga", 0.3265, 0.1625, 0.9983], ["Ga", 0.497, 0.4965, 0.0012], ["Ga", 0.666, 0.838, 1.0], ["Ga", 0.4991, 0.9974, 0.0003], ["Ga", 0.666, 0.3325, 0.0068], ["Ga", 0.8336, 0.6681, 0.9993], ["Ga", 0.8342, 0.169, 0.9993], ["N", 0.1714, 0.665, 0.0127], ["N", 0.3315, 0.9984, 0.0121], ["N", 0.1624, 0.1642, 0.0132], ["N", 0.3302, 0.4951, 0.0143], ["N", 0.4986, 0.8318, 0.0139], ["N", 0.4958, 0.3269, 0.0138], ["N", 0.6661, 0.6682, 0.0126], ["N", 0.8326, 0.0027, 0.014], ["N", 0.666, 0.1657, 0.0142], ["N", 0.8338, 0.5014, 0.0134], ["N", 0.9987, 0.8314, 0.0142], ["N", 0.9985, 0.3345, 0.0138], ["Ga", 0.1681, 0.6664, 0.0542], ["Ga", 0.3328, 0.9998, 0.0542], ["Ga", 0.1656, 0.1665, 0.0545], ["Ga", 0.3319, 0.4995, 0.055], ["Ga", 0.4995, 0.8323, 0.0549], ["Ga", 0.4975, 0.332, 0.0556], ["Ga", 0.6671, 0.6677, 0.0544], ["Ga", 0.8336, 0.0006, 0.0548], ["Ga", 0.667, 0.1649, 0.0557], ["Ga", 0.8356, 0.5022, 0.0554], ["Ga", 0.0001, 0.8336, 0.055], ["Ga", 0.0001, 0.3335, 0.0547], ["N", 0.0, 0.5, 0.0686], ["N", 0.1667, 0.8333, 0.0686], ["N", 0.0, 0.0, 0.0686], ["N", 0.1667, 0.3333, 0.0686], ["N", 0.3333, 0.6667, 0.0686], ["N", 0.3333, 0.1667, 0.0686], ["N", 0.5, 0.5, 0.0686], ["N", 0.6667, 0.8333, 0.0686], ["N", 0.5, 0.0, 0.0686], ["N", 0.6667, 0.3333, 0.0686], ["N", 0.8333, 0.6667, 0.0686], ["N", 0.8333, 0.1667, 0.0686], ["Ga", 0.0, 0.5, 0.1101], ["Ga", 0.1667, 0.8333, 0.1101], ["Ga", 0.0, 0.0, 0.1101], ["Ga", 0.1667, 0.3333, 0.1101], ["Ga", 0.3333, 0.6667, 0.1101], ["Ga", 0.3333, 0.1667, 0.1101], ["Ga", 0.5, 0.5, 0.1101], ["Ga", 0.6667, 0.8333, 0.1101], ["Ga", 0.5, 0.0, 0.1101], ["Ga", 0.6667, 0.3333, 0.1101], ["Ga", 0.8333, 0.6667, 0.1101], ["Ga", 0.8333, 0.1667, 0.1101], ["N", 0.1667, 0.6667, 0.1236], ["N", 0.3333, 1.0, 0.1236], ["N", 0.1667, 0.1667, 0.1236], ["N", 0.3333, 0.5, 0.1236], ["N", 0.5, 0.8333, 0.1236], ["N", 0.5, 0.3333, 0.1236], ["N", 0.6667, 0.6667, 0.1236], ["N", 0.8333, 1.0, 0.1236], ["N", 0.6667, 0.1667, 0.1236], ["N", 0.8333, 0.5, 0.1236], ["N", 0.0, 0.8333, 0.1236], ["N", 1.0, 0.3333, 0.1236], ["Ga", 0.1667, 0.6667, 0.1651], ["Ga", 0.3333, 1.0, 0.1651], ["Ga", 0.1667, 0.1667, 0.1651], ["Ga", 0.3333, 0.5, 0.1651], ["Ga", 0.5, 0.8333, 0.1651], ["Ga", 0.5, 0.3333, 0.1651], ["Ga", 0.6667, 0.6667, 0.1651], ["Ga", 0.8333, 1.0, 0.1651], ["Ga", 0.6667, 0.1667, 0.1651], ["Ga", 0.8333, 0.5, 0.1651], ["Ga", 0.0, 0.8333, 0.1651], ["Ga", 1.0, 0.3333, 0.1651], ["N", 0.0, 0.5, 0.1786], ["N", 0.1667, 0.8333, 0.1786], ["N", 0.0, 0.0, 0.1786], ["N", 0.1667, 0.3333, 0.1786], ["N", 0.3333, 0.6667, 0.1786], ["N", 0.3333, 0.1667, 0.1786], ["N", 0.5, 0.5, 0.1786], ["N", 0.6667, 0.8333, 0.1786], ["N", 0.5, 0.0, 0.1786], ["N", 0.6667, 0.3333, 0.1786], ["N", 0.8333, 0.6667, 0.1786], ["N", 0.8333, 0.1667, 0.1786], ["Ga", 0.0, 0.5, 0.2201], ["Ga", 0.1667, 0.8333, 0.2201], ["Ga", 0.0, 0.0, 0.2201], ["Ga", 0.1667, 0.3333, 0.2201], ["Ga", 0.3333, 0.6667, 0.2201], ["Ga", 0.3333, 0.1667, 0.2201], ["Ga", 0.5, 0.5, 0.2201], ["Ga", 0.6667, 0.8333, 0.2201], ["Ga", 0.5, 0.0, 0.2201], ["Ga", 0.6667, 0.3333, 0.2201], ["Ga", 0.8333, 0.6667, 0.2201], ["Ga", 0.8333, 0.1667, 0.2201], ["N", 0.1667, 0.6667, 0.2337], ["N", 0.3333, 1.0, 0.2337], ["N", 0.1667, 0.1667, 0.2337], ["N", 0.3333, 0.5, 0.2337], ["N", 0.5, 0.8333, 0.2337], ["N", 0.5, 0.3333, 0.2337], ["N", 0.6667, 0.6667, 0.2337], ["N", 0.8333, 1.0, 0.2337], ["N", 0.6667, 0.1667, 0.2337], ["N", 0.8333, 0.5, 0.2337], ["N", 0.0, 0.8333, 0.2337], ["N", 1.0, 0.3333, 0.2337], ["H", 0.3333, 1.0, 0.2553], ["H", 0.1667, 0.1667, 0.2553], ["H", 0.3333, 0.5, 0.2553], ["H", 0.5, 0.8333, 0.2553], ["H", 0.6667, 0.6667, 0.2553], ["H", 0.6667, 0.1667, 0.2553], ["H", 0.8333, 0.5, 0.2553], ["H", 0.0, 0.8333, 0.2553], ["H", 1.0, 0.3333, 0.2553], ["O", 0.379, 0.3977, 0.6688], ["O", 0.6055, 0.2485, 0.8043], ["Ta", 0.0037, 0.6541, 0.6529], ["O", 0.1728, 0.7284, 0.9138], ["Zr", 0.4652, 0.0806, 0.73], ["N", 0.8249, 0.6816, 0.8214], ["O", 0.2881, 0.152, 0.96], ["O", 0.8584, 0.1797, 0.6359], ["N", 0.071, 0.6709, 0.8057], ["O", 0.6987, 0.7916, 0.7389], ["O", 0.8748, 0.2385, 0.9047], ["Ta", 0.6524, 0.7047, 0.7019], ["O", 0.5789, 0.0357, 0.907], ["N", 0.8554, 0.4207, 0.7808], ["Ta", 0.8011, 0.8379, 0.8178], ["O", 0.0946, 0.6079, 0.7479], ["N", 0.0223, 0.0352, 0.6354], ["O", 0.4978, 0.54, 0.7358], ["O", 0.5438, 0.4528, 0.7885], ["Ta", 0.4802, 0.0031, 0.872], ["O", 0.8399, 0.6682, 0.96], ["N", 0.3262, 0.1784, 0.6345], ["Ta", 0.0485, 0.1786, 0.7239], ["O", 0.3326, 0.9325, 0.7017], ["O", 0.9372, 0.9516, 0.792], ["O", 0.1661, 0.3393, 0.6362], ["Ta", 0.0589, 0.5344, 0.7087], ["O", 0.3928, 0.64, 0.9036], ["N", 0.6378, 0.7722, 0.7931], ["Ta", 0.9341, 0.4022, 0.8769], ["O", 0.0287, 0.3509, 0.7341], ["Ta", 0.1893, 0.0082, 0.8459], ["Ta", 0.753, 0.2296, 0.8238], ["Ta", 0.1929, 0.1886, 0.6628], ["O", 0.8091, 0.9284, 0.8526], ["N", 0.9882, 0.4975, 0.9586], ["Ta", 0.615, 0.6159, 0.7681], ["N", 0.7884, 0.1371, 0.7913], ["Ta", 0.4591, 0.5728, 0.9353], ["O", 0.2089, 0.0296, 0.806], ["Ta", 0.9961, 0.6649, 0.9362], ["N", 0.1384, 0.3247, 0.959], ["Ta", 0.122, 0.0182, 0.7693], ["O", 0.0788, 0.1418, 0.9104], ["O", 0.8034, 0.8574, 0.6831], ["Ta", 0.8653, 0.0084, 0.6553], ["O", 0.028, 0.8145, 0.7566], ["O", 0.2479, 0.263, 0.7085], ["O", 0.0764, 0.8186, 0.8561], ["Zr", 0.9277, 0.0935, 0.8775], ["Ta", 0.4873, 0.1796, 0.6509], ["Ta", 0.2426, 0.652, 0.8893], ["N", 0.0541, 0.7062, 0.6962], ["O", 0.6358, 0.326, 0.6327], ["Ta", 0.9762, 0.6334, 0.7715], ["N", 0.4952, 0.6952, 0.6859], ["N", 0.6818, 0.2347, 0.7452], ["O", 0.3578, 0.3912, 0.9156], ["Zr", 0.6867, 0.9477, 0.7636], ["O", 0.6337, 0.5261, 0.6946], ["O", 0.1225, 0.79, 0.9625], ["Ta", 0.9949, 0.3555, 0.6579], ["O", 0.7109, 0.8951, 0.6319], ["O", 0.3717, 0.6448, 0.6298], ["N", 0.8301, 0.1848, 0.9589], ["O", 0.3639, 0.8085, 0.8659], ["O", 0.4927, 0.0276, 0.6349], ["Ta", 0.9591, 0.6391, 0.8371], ["O", 0.1693, 0.0245, 0.6809], ["N", 0.0033, 0.492, 0.6321], ["O", 0.5375, 0.0044, 0.9626], ["O", 0.0933, 0.097, 0.857], ["Ta", 0.9931, 0.3482, 0.9389], ["O", 0.1554, 0.7945, 0.6333], ["O", 0.1137, 0.4503, 0.9046], ["O", 0.7995, 0.9629, 0.9128], ["Ta", 0.832, 0.8326, 0.9354], ["O", 0.1353, 0.1928, 0.762], ["Ta", 0.2208, 0.2393, 0.9357], ["O", 0.8531, 0.0935, 0.7387], ["O", 0.5284, 0.9487, 0.748], ["O", 0.3894, 0.6522, 0.9617], ["N", 0.3588, 0.0748, 0.8658], ["O", 0.4783, 0.4605, 0.9638], ["Ta", 0.1572, 0.906, 0.7116], ["O", 0.6862, 0.8729, 0.9609], ["O", 0.9178, 0.2424, 0.8521], ["N", 0.6239, 0.0808, 0.8453], ["Ta", 0.4613, 0.3639, 0.7086], ["O", 0.0335, 0.9979, 0.7266], ["N", 0.2711, 0.0229, 0.7459], ["Ta", 0.6828, 0.0266, 0.9393], ["O", 0.0966, 0.5678, 0.8603], ["O", 0.9462, 0.7889, 0.9137], ["Ta", 0.351, 0.5563, 0.664], ["N", 0.8572, 0.66, 0.637], ["O", 0.9616, 0.9596, 0.9618], ["Ta", 0.8565, 0.2697, 0.7591], ["O", 0.9039, 0.5074, 0.9063], ["N", 0.1768, 0.5112, 0.6818], ["O", 0.647, 0.675, 0.9256], ["N", 0.4864, 0.2186, 0.6913], ["O", 0.7643, 0.576, 0.7588], ["N", 0.0051, 0.1745, 0.6813], ["Ta", 0.6528, 0.3619, 0.7723], ["N", 0.8342, 0.4256, 0.8458], ["O", 0.4912, 0.2944, 0.7436], ["N", 0.906, 0.4054, 0.6868]]}, "definitions": "The barrier for holes is the channel's valence edge less the insulator's, and that for electrons is the insulator's conduction edge less the channel's. By our own rule, the glass's valence edge passes over one filled level for every 20 anions, which in oxides usually puts it 0.2 to 0.7 eV under the highest, and with nitrogen can put it further. Its conduction edge passes over up to as many empty levels that are spread over fewer than ten atoms.", "run_times": ["r²SCAN and HSE06 on the channel's crystal (4 atoms): 11 s on 16 vCPUs (Intel Xeon).", "melt, quench and vibrations of the glass with PET-MAD, 6 runs (97 atoms): 1,882 to 1,998 s each on 4 vCPUs (AMD EPYC).", "r²SCAN relaxation of the glass in the DFT code, 6 runs (97 atoms): 167 to 480 s each on 16 vCPUs (AMD EPYC).", "levels of the glass in the DFT code, once with HSE06 and twice with dielectric-dependent PBE0, 6 runs (97 atoms): 187 to 452 s each on 16 vCPUs (AMD EPYC, Intel Xeon).", "melt and quench of the insulator on the channel with PET-MAD, 10 runs (276 atoms): 668 to 2,057 s each on 16 vCPUs (AMD EPYC, Intel Xeon).", "r²SCAN relaxation of the stack in the DFT code, 10 runs (366 atoms): 450 to 1,135 s each on 16 vCPUs (AMD EPYC, Intel Xeon)."]}